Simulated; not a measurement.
{"reaction": "[Bi(C₂H₇O₇P₂)(H₂O)₇]²⁺ ⇌ [Bi(C₂H₆O₇P₂)(H₂O)₆]⁺ + H₂O + H⁺", "what": "Loss of a proton from Bi(III) with 1 × 1-hydroxyethane-1,1-diphosphonate, at a net charge of +2", "ligand": {"name": "1-hydroxyethane-1,1-diphosphonate", "as_a_neutral_molecule": "C₂H₈O₇P₂", "SMILES_without_its_movable_protons,_and_with_its_donors_numbered": "[O-:1]P([O-:2])(=[O:3])C(C)([O-:7])P([O-:4])([O-:5])=[O:6]"}, "about": "An equilibrium in water at 25 °C and infinite dilution, of the sort that decides what wet etches, cleans and polishes dissolve and keep in solution. A complex here has one central atom, and is given in its lowest form found, with whatever number of bound waters that has. Ions and ligands are crossed to fill series, so many of these species would really precipitate, polymerise or react further, or form too slowly to be seen, and none of that is considered.", "series": ["Loss of a proton from M(III) with 1 × 1-hydroxyethane-1,1-diphosphonate, at a net charge of +2", "Loss of a proton from Bi(III) with 1 × L, at a net charge of +2", "Loss of a proton from Bi(III) with n × 1-hydroxyethane-1,1-diphosphonate, at a net charge of +4 − 2n", "Loss of a proton from Bi(III) with 1 × 1-hydroxyethane-1,1-diphosphonate, at a net charge of q"], "method": {"solvent": "There are two models of the water, both inside a continuum. The fuller one gives each solute 12 explicit outer waters, beyond any that are bound to its centre. The other has no outer waters. The continuum has no hydrogen bonds, and hydrates small or highly charged ions too weakly, so without outer waters a reaction that neutralises charge is often too favourable by many powers of ten.", "structures": "The learned potential OrbMol-v2, with a cheap continuum and corrections from DFT, searched the number of bound waters, the donors, the protons' places, the shape and the conformation. The lowest forms were then relaxed in B3LYP-D4 by PySCF, in C-PCM water with SMD's radii, with def2-SVP on H to F, def2-TZVP on heavier atoms (less the main groups' f functions), and diffuse functions on N, chalcogens and halogens. They were ranked by their free energy in ωB97M-V, the main method, less 8 kJ/mol for each bound water, which is our estimate of its gain from outer waters. The lowest was given outer waters, as were any close second and any likely form with one or two more bound waters, which may last only among outer ones. The lowest of those was then taken, by that method and the potential's vibrations, or by DFT's own where those were in doubt. It's used in every method. The model with no outer waters uses the form from which that cluster was begun, which needn't be its own lowest. Except under its clusters, a species is described below as it is with no outer waters.", "outer_waters": "The learned potential searched about 250 arrangements of the outer waters on that form, and B3LYP-D4 relaxed the whole of the likeliest cluster in which the solute keeps its protons and ligands. Its vibrations are from one-sided differences of DFT's forces, less the potential's estimate of their anharmonic error. A solute X has the chemical potential of X(H₂O)₁₂, less that of (H₂O)₁₂ at a twelfth of the liquid's concentration. One minimum so stands for the liquid's many arrangements. Bound waters may come off as it relaxes, which leaves more than 12 outer ones, and those further ones are subtracted at water's own chemical potential. The solute's conformation isn't searched again among the waters, so it may keep an inner hydrogen bond that they would really open. A free ligand, or an ion with only water's ligands, usually has the mean of two or three independent searches. Any CCSD(T) value with outer waters is ωB97M-V's, plus what CCSD(T) changes in the reaction without them, in which each proton is for this counted as H₃O⁺ less H₂O. There is none if a species has another form among the waters.", "free_energies": "All methods share the terms for nuclear motion: a rigid rotor with B3LYP-D4's unscaled harmonic vibrations, from differences of its forces, with Grimme's free-rotor entropy for modes under about 100 cm⁻¹. Small imaginary wavenumbers, which waters' nearly free turns often give, count as real. The terms include the spin's multiplicity and the symmetry number, which for a complex and its clusters is that of its donors on the nearest ideal polyhedron, halved if it's chiral and its ligand isn't. A linear complex has the whole molecule's, if that is larger. Other forms, conformers and orbital degeneracy aren't counted. Solutes are at 1 mol/L, and water is the pure liquid.", "energies": "Final energies are single points by PySCF, in the def2-TZVPD basis with density fitting, in SMD's continuum of water at 25 °C, with SMD18's radii for Br and I and at least 2 Å for each metal. Elements past Kr have def2's scalar-relativistic core potentials, and there is no other relativity, no spin–orbit coupling and no counterpoise correction. The second continuum is C-PCM, with 1.2 times the van der Waals radii (1.32 Å for H, and at least 2.4 Å for metals) and no surface tensions. The values in a vacuum are on the same structures. There most ions with two or more negative charges don't bind their last electrons, which only the basis holds in.", "water": "With outer waters, a water molecule's chemical potential is the step from (H₂O)₁₂ to (H₂O)₁₃, by the means of about 16 searches of each. Without them, it's that of one molecule in the continuum, at 55.34 mol/L.", "protons": "With outer waters, the proton's chemical potential is calculated, as the step from (H₂O)₁₂ to H⁺(H₂O)₁₂. Without them it isn't calculated: its hydration free energy is −1112.5 kJ/mol, which Tissandier and colleagues derived from measurements (as given by Kelly, Cramer and Truhlar, J. Phys. Chem. B 111, 408).", "properties": "Charges, spins and Wiberg's bond orders are of ωB97M-V's orbitals in SMD, in intrinsic atomic orbitals that are built on the free atoms' Hartree–Fock orbitals. The frontier levels are that calculation's too, where the lowest empty one is often a diffuse state, and the dipole is about the centre of mass.", "tests": "Of 464 species that were searched again with twice the starts, 13 came out over 14 kJ/mol lower with outer waters, which is 2.5 powers of ten in a constant, and 13 as much higher. The largest fall was 25 kJ/mol. Of 925 searches of outer waters on ions that had several, 1 ended over 25 kJ/mol above their middle one, or the lower of two. Such a stray is left out, but wouldn't be noticed in a complex with a ligand, which nearly always has only one. In 189 reactions with no outer waters, ωB97M-V/def2-QZVPPD was 2.9 kJ/mol from the main method on average (4.2% of their free energies' mean size). In 189 reactions with no outer waters, ωB97M-V by Psi4 was 0.9 kJ/mol from the main method on average (1.3% of their free energies' mean size).", "runs": "The runs below include those on rival forms, whose warnings needn't apply to the forms that are used."}, "results": [{"model": "with 12 outer waters", "equation": "[Bi(C₂H₇O₇P₂)(H₂O)₇]²⁺ ⇌ [Bi(C₂H₆O₇P₂)(H₂O)₆]⁺ + H₂O + H⁺", "known_error": "Against 183 pKa values of complexes and oxoacids that were measured, or follow from measured constants, ωB97M-V's values with 12 outer waters were 1.6 powers of ten off on average (26% of their mean size), with a mean error of −0.3. The other methods' average misses were: PBE0-D3(BJ) 2.2, r²SCAN-D4 2.6, CCSD(T) 2.1 (on 81). Between like-charged cases that differ only in the ion or the ligand, the 1548 changes were off by 55% of their measured mean size, and 90% of the 1221 of a power of ten or more had the right sign. Within one oxidation state, the 563 changes were off by 80% of their measured mean size, and 85% of the 362 of a power of ten or more had the right sign. The check of ωB97M-V, whose marks were 2 powers of ten, 50% and 85%, was missed. For the 27 with this case's charges, the mean error was −0.4, with a standard deviation of 1.6. For the 4 with this ion, the mean error was +0.4. For the 4 with this ligand, the mean error was +0.4.", "scatter": "Independent searches of one solute's outer waters scatter by about 6 kJ/mol, which here is a standard deviation of about 1.4 in the value.", "pKa": {"ωB97M-V": -3.3, "PBE0-D3(BJ)": -4.0, "r²SCAN-D4": -4.0}, "agreement": "The 3 methods agree in sign, and span 0.7, or 21% of ωB97M-V's value. They share the structures and the model of the water, whose errors aren't in that spread."}, {"model": "with no outer waters", "equation": "[Bi(C₂H₇O₇P₂)(H₂O)₇]²⁺ ⇌ [Bi(C₂H₆O₇P₂)(H₂O)₆]⁺ + H₂O + H⁺", "known_error": "Against 184 pKa values of complexes and oxoacids that were measured, or follow from measured constants, ωB97M-V's values with no outer waters were 3.7 powers of ten off on average (61% of their mean size), with a mean error of −1.6. The other methods' average misses were: PBE0-D3(BJ) 3.7, r²SCAN-D4 3.6, LC-ωPBE-D3(BJ) 3.8, CCSD(T) 4.3 (on 98). Between like-charged cases that differ only in the ion or the ligand, the 1583 changes were off by 91% of their measured mean size, and 87% of the 1256 of a power of ten or more had the right sign. Within one oxidation state, the 564 changes were off by 118% of their measured mean size, and 85% of the 363 of a power of ten or more had the right sign. The check of ωB97M-V, whose marks were 2 powers of ten, 50% and 85%, was missed. For the 27 with this case's charges, the mean error was −3.1, with a standard deviation of 2.6. For the 4 with this ion, the mean error was −2.9. For the 4 with this ligand, the mean error was +0.4.", "pKa": {"ωB97M-V": -6.4, "PBE0-D3(BJ)": -2.4, "r²SCAN-D4": -3.5, "LC-ωPBE-D3(BJ)": -4.1}, "agreement": "The 4 methods agree in sign, and span 4.0, or 62% of ωB97M-V's value. They share the structures and the model of the water, whose errors aren't in that spread.", "in_another_continuum": {"ωB97M-V in C-PCM": -8.5}}], "free_energy's_parts_kJ_per_mol": {"ωB97M-V energy in a vacuum": 833.3, "ωB97M-V SMD solvation": 328.7, "the protons' cited hydration": -1112.5, "B3LYP-D4 nuclear motion, with spin and symmetry": -86.2, "total with no outer waters": -36.7, "ωB97M-V change to the model with outer waters": 17.7, "total with 12 outer waters": -19.0}, "species": [{"species": "[Bi(C₂H₇O₇P₂)(H₂O)₇]²⁺", "spin": "singlet", "coordination_number": 8, "shape": "dodecahedral", "bonds_to_the_centre": [{"donor": "phosphoryl O of C₂H₇O₇P₂", "B3LYP-D4_lengths_Å": [2.342], "ωB97M-V_bond_orders": [0.35]}, {"donor": "H₂O", "B3LYP-D4_lengths_Å": [2.478, 2.525, 2.529, 2.547, 2.562, 2.576, 2.604], "ωB97M-V_bond_orders": [0.27, 0.23, 0.24, 0.22, 0.21, 0.2, 0.18]}], "ωB97M-V_charges_e": {"Bi": 1.83, "C₂H₇O₇P₂": -0.56, "H₂O, on average": 0.1}, "the_ligands'_movable_protons_are_on": {"phosphoryl O": 3, "alcohol O": 1}, "most_positive_proton": {"on": "O", "ωB97M-V_charge_e": 0.449, "B3LYP-D4_bond_length_Å": 0.975}, "ωB97M-V_levels_eV": {"highest filled": -10.402, "lowest empty": 0.481}, "ωB97M-V_dipole_D": 13.77, "ωB97M-V_SMD_solvation_energy_kJ_per_mol": -896.6, "B3LYP-D4_zero_point_energy_kJ_per_mol": 763.0, "symmetry_number": 1, "searched": {"relaxations by the learned potential": 308, "constitutions ranked by DFT": 32, "forms that DFT began to relax": 9}, "other_forms": [{"form": "[Bi(C₂H₇O₇P₂)(H₂O)₆]²⁺", "spin": "singlet", "shape": "square antiprismatic", "donors": {"phosphoryl O of C₂H₇O₇P₂": 2, "H₂O": 6}, "the_ligands'_movable_protons_are_on": {"phosphoryl O": 3, "alcohol O": 1}, "free_energy_above_it_with_no_outer_waters_kJ_per_mol": {"ωB97M-V": -11.5, "PBE0-D3(BJ)": -6.4, "r²SCAN-D4": -5.2, "LC-ωPBE-D3(BJ)": -12.8}}, {"form": "[Bi(C₂H₇O₇P₂)(H₂O)₅]²⁺", "spin": "singlet", "shape": "capped trigonal prismatic", "donors": {"phosphoryl O of C₂H₇O₇P₂": 2, "H₂O": 5}, "the_ligands'_movable_protons_are_on": {"phosphoryl O": 3, "alcohol O": 1}, "free_energy_above_it_with_no_outer_waters_kJ_per_mol": {"ωB97M-V": -5.9, "PBE0-D3(BJ)": -2.5, "r²SCAN-D4": 3.7, "LC-ωPBE-D3(BJ)": -11.0}}], "B3LYP-D4_harmonic_wavenumbers_cm⁻¹": "6 36 44 50 64 68 74 80 87 94 102 104 110 114 121 126 138 148 154 157 162 173 183 193 201 208 215 216 222 230 232 241 246 257 260 266 289 299 306 314 341 346 370 388 396 398 403 408 413 423 435 440 462 468 494 496 502 509 522 523 568 594 628 635 727 781 816 865 881 907 911 935 959 987 1035 1051 1089 1116 1122 1132 1178 1233 1308 1389 1435 1447 1558 1569 1569 1572 1594 1608 1613 3045 3127 3132 3171 3320 3358 3429 3735 3737 3738 3740 3745 3746 3749 3780 3785 3793 3818 3820 3823 3826", "B3LYP-D4_atoms_Å": "Bi 0.000 0.000 0.000; O 3.526 3.465 -0.921; P 2.359 3.540 -1.971; O 2.978 4.541 -3.028; O 1.945 2.234 -2.559; C 0.974 4.417 -1.122; C -0.243 4.554 -2.036; O 1.465 5.682 -0.679; P 0.577 3.503 0.443; O -0.307 2.318 0.128; O -0.341 4.495 1.283; O 1.884 3.204 1.137; H -0.602 3.574 -2.372; H -1.054 5.065 -1.496; H 0.023 5.155 -2.919; O -0.402 0.860 -2.340; O -1.213 0.242 2.244; O -2.493 -0.247 -0.457; O 1.750 0.576 1.733; O -0.216 -2.097 -1.528; O 0.475 -2.155 1.329; O 2.226 -0.025 -1.088; H 3.153 3.309 -0.002; H 2.561 4.525 -3.908; H 1.519 6.287 -1.436; H 0.114 5.283 1.632; H 0.363 1.451 -2.545; H -0.352 0.139 -2.988; H -1.973 -0.357 2.333; H -1.583 1.137 2.316; H -2.723 0.114 -1.330; H -3.026 0.259 0.179; H 1.923 1.549 1.636; H 1.371 0.468 2.620; H -0.984 -2.033 -2.120; H 0.551 -2.177 -2.119; H 1.225 -2.066 1.940; H 0.717 -2.876 0.725; H 2.281 0.783 -1.658; H 2.936 0.062 -0.431", "forms_compared_with_outer_waters": {"about": "Each is from its own search, and as DFT left it. Their free energies are by ωB97M-V and the learned potential's vibrations, and are unsure by about 10 kJ/mol. ", "forms": [{"form": "[Bi(C₂H₇O₇P₂)(H₂O)₇]²⁺", "spin": "singlet", "shape": "square antiprismatic", "donors": {"phosphoryl O of C₂H₇O₇P₂": 1, "H₂O": 7}, "the_ligands'_movable_protons_are_on": {"phosphoryl O": 3, "alcohol O": 1}, "free_energy_kJ_per_mol": 0}, {"form": "[Bi(C₂H₇O₇P₂)(H₂O)₆]²⁺", "spin": "singlet", "shape": "square antiprismatic", "donors": {"phosphoryl O of C₂H₇O₇P₂": 2, "H₂O": 6}, "the_ligands'_movable_protons_are_on": {"phosphoryl O": 3, "alcohol O": 1}, "free_energy_kJ_per_mol": 5}]}, "its_clusters_with_outer_waters": [{"hydrogen_bonds_given_to_the_outer_waters": 12, "hydrogen_bonds_taken_from_them": 6, "ωB97M-V_charge_on_them_e": 0.59, "B3LYP-D4_bonds_to_the_centre_Å": {"phosphoryl O of C₂H₇O₇P₂": [2.356], "H₂O": [2.393, 2.496, 2.51, 2.54, 2.662, 2.675, 2.686]}, "ωB97M-V_chemical_potential_less_that_with_no_outer_waters_kJ_per_mol": -42.5}], "the_first_cluster's_B3LYP-D4_atoms_Å": "Bi 0.000 0.000 0.000; O 3.360 4.033 -0.870; P 2.262 3.778 -1.978; O 2.741 4.672 -3.161; O 2.087 2.339 -2.335; C 0.718 4.536 -1.303; C -0.400 4.528 -2.343; O 1.037 5.866 -0.876; P 0.266 3.597 0.226; O -0.411 2.310 -0.217; O -0.870 4.424 0.952; O 1.514 3.458 1.058; H -0.586 3.515 -2.717; H -1.326 4.921 -1.900; H -0.117 5.169 -3.191; O 0.117 0.552 -2.602; O -1.156 0.370 2.062; O -2.458 -0.177 -0.474; O 1.758 0.838 1.631; O -0.499 -2.233 -1.408; O 0.868 -1.933 1.319; O 2.505 0.037 -0.937; H 2.980 3.824 0.025; H 2.293 4.447 -4.074; H 1.132 6.439 -1.655; H -0.609 5.346 1.296; H 0.775 1.290 -2.614; H 0.581 -0.217 -2.987; H -1.704 -0.434 2.301; H -1.769 1.154 2.038; H -2.620 -0.638 -1.332; H -2.815 0.731 -0.625; H 1.724 1.826 1.622; H 1.543 0.519 2.532; H -1.194 -2.006 -2.063; H 0.333 -2.313 -1.933; H 1.026 -1.661 2.258; H 0.180 -2.639 1.333; H 2.536 0.914 -1.392; H 3.023 0.139 -0.123; O 1.764 -1.796 -2.835; H 2.296 -1.291 -2.182; H 2.388 -2.315 -3.365; O -2.621 -1.290 -2.972; H -2.600 -0.424 -3.438; H -3.406 -1.758 -3.292; O -0.107 6.832 1.532; H 0.513 6.911 2.274; H 0.452 6.826 0.728; O -2.971 2.372 -1.252; H -2.077 2.549 -0.882; H -3.543 3.079 -0.921; O -2.750 2.567 2.083; H -2.180 3.281 1.732; H -3.436 2.451 1.407; O -1.269 -3.577 0.834; H -1.261 -4.545 0.804; H -1.083 -3.264 -0.083; O 1.655 4.134 -5.390; H 0.732 3.768 -5.359; H 2.179 3.473 -5.869; O 1.282 -0.877 3.794; H 0.510 -1.154 4.343; H 2.067 -1.161 4.285; O -2.429 -1.866 2.732; H -1.954 -2.003 3.579; H -2.065 -2.528 2.106; O -2.142 1.386 -3.783; H -2.581 1.838 -3.032; H -1.281 1.092 -3.391; O -0.927 3.258 -5.472; H -1.376 2.609 -4.877; H -1.163 2.983 -6.370; O -0.959 -1.801 5.126; H -0.796 -2.606 5.644; H -1.383 -1.187 5.747"}, {"species": "[Bi(C₂H₆O₇P₂)(H₂O)₆]⁺", "spin": "singlet", "coordination_number": 8, "shape": "dodecahedral", "bonds_to_the_centre": [{"donor": "phosphoryl O of C₂H₆O₇P₂", "B3LYP-D4_lengths_Å": [2.311, 2.328], "ωB97M-V_bond_orders": [0.36, 0.36]}, {"donor": "H₂O", "B3LYP-D4_lengths_Å": [2.507, 2.553, 2.599, 2.615, 2.616, 2.636], "ωB97M-V_bond_orders": [0.24, 0.22, 0.18, 0.18, 0.18, 0.17]}], "ωB97M-V_charges_e": {"Bi": 1.81, "C₂H₆O₇P₂": -1.38, "H₂O, on average": 0.1}, "the_ligands'_movable_protons_are_on": {"phosphoryl O": 2, "alcohol O": 1}, "most_positive_proton": {"on": "O", "ωB97M-V_charge_e": 0.437, "B3LYP-D4_bond_length_Å": 0.974}, "ωB97M-V_levels_eV": {"highest filled": -10.071, "lowest empty": 0.511}, "ωB97M-V_dipole_D": 28.95, "ωB97M-V_SMD_solvation_energy_kJ_per_mol": -537.1, "B3LYP-D4_zero_point_energy_kJ_per_mol": 663.3, "symmetry_number": 1.0, "searched": {"relaxations by the learned potential": 308, "constitutions ranked by DFT": 32, "forms that DFT began to relax": 9}, "other_forms": [{"form": "[Bi(C₂H₆O₇P₂)(H₂O)₅]⁺", "spin": "singlet", "shape": "pentagonal bipyramidal", "donors": {"phosphoryl O of C₂H₆O₇P₂": 2, "H₂O": 5}, "the_ligands'_movable_protons_are_on": {"phosphoryl O": 2, "alcohol O": 1}, "free_energy_above_it_with_no_outer_waters_kJ_per_mol": {"ωB97M-V": -8.6, "PBE0-D3(BJ)": -11.7, "r²SCAN-D4": -6.8, "LC-ωPBE-D3(BJ)": -12.4}}, {"form": "[Bi(C₂H₆O₇P₂)(H₂O)₄]⁺", "spin": "singlet", "shape": "octahedral", "donors": {"phosphoryl O of C₂H₆O₇P₂": 2, "H₂O": 4}, "the_ligands'_movable_protons_are_on": {"phosphoryl O": 2, "alcohol O": 1}, "free_energy_above_it_with_no_outer_waters_kJ_per_mol": {"ωB97M-V": -1.6, "PBE0-D3(BJ)": -8.6, "r²SCAN-D4": 0.0, "LC-ωPBE-D3(BJ)": -8.2}}], "B3LYP-D4_harmonic_wavenumbers_cm⁻¹": "53i 19 34 42 49 57 74 83 88 94 96 103 115 117 126 133 137 152 165 172 175 184 192 195 207 208 214 221 224 234 249 252 264 278 284 296 303 315 339 350 376 380 392 401 407 414 424 438 440 451 458 461 492 518 534 544 565 604 630 786 834 838 871 876 922 979 985 1009 1034 1079 1102 1134 1176 1212 1295 1386 1437 1445 1564 1564 1570 1586 1595 1618 3044 3130 3151 3356 3370 3739 3746 3746 3748 3749 3750 3751 3791 3791 3825 3827 3829 3831", "B3LYP-D4_atoms_Å": "Bi 0.000 0.000 0.000; O 2.296 -0.118 -0.232; P 3.388 0.063 -1.282; O 4.544 0.968 -0.627; O 4.033 -1.157 -1.833; C 2.709 1.134 -2.640; C 3.731 1.272 -3.769; O 2.448 2.410 -2.025; P 1.115 0.411 -3.251; O 0.043 0.730 -2.211; O 0.750 1.210 -4.590; O 1.292 -1.032 -3.598; H 4.699 1.605 -3.370; H 3.872 0.316 -4.290; H 3.376 2.016 -4.498; O -0.708 -2.014 1.547; O -2.267 -0.828 -1.009; O -1.929 1.477 0.967; O 0.778 2.379 0.136; O 0.422 -2.190 -1.241; O 0.796 0.384 2.444; H 4.222 1.741 -0.131; H 2.289 3.079 -2.712; H 0.451 2.126 -4.456; H -1.131 -1.710 2.367; H -1.377 -2.565 1.108; H -2.306 -0.537 -1.935; H -3.045 -0.430 -0.588; H -2.639 0.928 1.339; H -1.618 2.022 1.708; H 0.047 3.009 0.028; H 1.355 2.498 -0.661; H 0.746 -1.950 -2.146; H -0.426 -2.642 -1.382; H 1.422 1.126 2.465; H 1.298 -0.377 2.780", "forms_compared_with_outer_waters": {"about": "Each is from its own search, and as DFT left it. Their free energies are by ωB97M-V and the learned potential's vibrations, and are unsure by about 10 kJ/mol. ", "forms": [{"form": "[Bi(C₂H₆O₇P₂)(H₂O)₆]⁺", "spin": "singlet", "shape": "square antiprismatic", "donors": {"phosphoryl O of C₂H₆O₇P₂": 2, "H₂O": 6}, "the_ligands'_movable_protons_are_on": {"phosphoryl O": 2, "alcohol O": 1}, "free_energy_kJ_per_mol": 0}, {"form": "[Bi(C₂H₆O₇P₂)(H₂O)₅]⁺", "spin": "singlet", "shape": "pentagonal bipyramidal", "donors": {"phosphoryl O of C₂H₆O₇P₂": 2, "H₂O": 5}, "the_ligands'_movable_protons_are_on": {"phosphoryl O": 2, "alcohol O": 1}, "free_energy_kJ_per_mol": 12}]}, "its_clusters_with_outer_waters": [{"hydrogen_bonds_given_to_the_outer_waters": 12, "hydrogen_bonds_taken_from_them": 7, "ωB97M-V_charge_on_them_e": 0.46, "B3LYP-D4_bonds_to_the_centre_Å": {"phosphoryl O of C₂H₆O₇P₂": [2.318, 2.323], "H₂O": [2.493, 2.531, 2.587, 2.606, 2.638, 2.718]}, "ωB97M-V_chemical_potential_less_that_with_no_outer_waters_kJ_per_mol": -40.9}], "the_first_cluster's_B3LYP-D4_atoms_Å": "Bi 0.000 0.000 0.000; O 2.177 -0.714 -0.378; P 3.306 -0.746 -1.392; O 4.563 -0.024 -0.702; O 3.718 -2.099 -1.878; C 2.851 0.381 -2.808; C 3.795 0.169 -3.996; O 2.874 1.745 -2.357; P 1.095 0.084 -3.293; O 0.189 0.668 -2.211; O 0.882 0.939 -4.608; O 0.891 -1.383 -3.564; H 4.843 0.269 -3.679; H 3.661 -0.832 -4.428; H 3.591 0.920 -4.772; O -1.074 -1.667 1.661; O -2.351 -0.173 -0.811; O -1.182 2.089 1.016; O 1.529 2.149 -0.043; O -0.083 -2.244 -1.168; O 1.370 -0.048 2.347; H 4.301 0.509 0.109; H 3.811 2.051 -2.260; H 0.186 1.659 -4.536; H -0.327 -2.243 1.948; H -1.773 -2.251 1.259; H -2.518 0.262 -1.682; H -2.969 0.227 -0.156; H -2.137 1.861 1.083; H -0.870 2.112 1.953; H 0.994 2.957 -0.028; H 1.971 2.111 -0.933; H 0.290 -2.071 -2.069; H -0.971 -2.641 -1.341; H 2.256 0.324 2.150; H 1.493 -1.021 2.452; O -2.798 0.813 -3.321; H -2.231 1.534 -3.678; H -3.707 1.051 -3.557; O -3.691 0.955 1.291; H -4.563 1.350 1.436; H -3.400 0.558 2.156; O 1.353 -2.802 2.275; H 1.552 -3.436 2.979; H 1.705 -3.197 1.435; O -0.319 1.669 3.585; H 0.383 1.039 3.290; H 0.096 2.265 4.226; O 5.519 2.346 -1.987; H 5.680 3.018 -1.306; H 5.544 1.494 -1.509; O -1.051 2.727 -4.374; H -0.838 3.462 -3.776; H -1.330 3.145 -5.206; O -3.082 -3.139 0.634; H -3.902 -2.646 0.790; H -2.972 -3.153 -0.344; O 2.014 -3.809 -0.202; H 2.725 -3.340 -0.687; H 1.202 -3.373 -0.547; O -1.891 -1.706 -4.136; H -2.225 -0.811 -3.901; H -0.918 -1.639 -4.020; O 3.651 1.323 1.407; H 2.942 1.854 0.969; H 4.202 1.950 1.901; O -2.491 -0.128 3.465; H -1.973 -0.754 2.906; H -1.832 0.566 3.682; O -2.468 -3.306 -2.048; H -2.366 -4.220 -2.354; H -2.345 -2.734 -2.856"}], "run_times": ["a search by a learned potential (OrbMol-v2, with a cheap continuum), with single points and forces by B3LYP-D4 in C-PCM water in PySCF, 2 runs (39 to 40 atoms): 1,182 to 1,843 s each on 16 vCPUs (AMD EPYC, Intel Xeon).", "relaxation of the likeliest forms by B3LYP-D4 in C-PCM water, in PySCF, 2 runs (36 to 40 atoms): 2,213 to 2,322 s each on 16 vCPUs (AMD EPYC).", "a search by a learned potential (OrbMol-v2, with a cheap continuum), with single points by B3LYP-D4 in C-PCM water in PySCF (3 atoms): 18 s on 8 vCPUs (AMD EPYC).", "relaxation of the likeliest forms by B3LYP-D4 in C-PCM water, in PySCF (3 atoms): 17 s on 4 vCPUs (AMD EPYC).", "vibrations by B3LYP-D4 in C-PCM water, in PySCF (3 atoms): 5 s on 4 vCPUs (AMD EPYC).", "def2-TZVPD single points in PySCF, in four functionals in SMD water, and in ωB97M-V also in C-PCM and a vacuum (3 atoms): 11 s on 4 vCPUs (AMD EPYC).", "def2-TZVPD single points in PySCF, in four functionals in SMD water, and in ωB97M-V also in C-PCM and a vacuum, 4 runs (36 to 40 atoms): 1,035 to 1,163 s each on 16 vCPUs (AMD EPYC).", "def2-TZVPD single points in PySCF, in four functionals in SMD water, and in ωB97M-V also in C-PCM and a vacuum, 4 runs (30 to 34 atoms): 1,378 to 1,995 s each on 8 vCPUs (AMD EPYC, Intel Xeon).", "vibrations by B3LYP-D4 in C-PCM water, in PySCF, 9 runs (30 to 40 atoms): 1,113 to 2,458 s each on 32 vCPUs (AMD EPYC).", "a search of outer waters by a learned potential (OrbMol-v2, with a cheap continuum), 4 runs (69 to 76 atoms): 1,807 to 2,286 s each on 32 vCPUs (AMD EPYC).", "relaxation with outer waters by B3LYP-D4 in C-PCM water, in PySCF, 4 runs (69 to 76 atoms): 1,133 to 3,236 s each on 32 vCPUs (AMD EPYC).", "def2-TZVPD single points in PySCF, in three functionals in SMD water, 4 runs (69 to 76 atoms): 1,312 to 1,648 s each on 60 vCPUs (AMD EPYC, Intel Xeon).", "vibrations with outer waters by B3LYP-D4 in C-PCM water, in PySCF, 13 runs (72 to 76 atoms): 3,019 to 8,975 s each on 32 vCPUs (AMD EPYC, Intel Xeon)."]}